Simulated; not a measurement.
{"formula": "Y6AgAu5", "space_group": "Cmmm", "property": "plasma frequency and Fermi velocity", "method": {"name": "r²SCAN", "program": "The DFT code and BoltzTraP2 26.3.1", "known_error": "In our tests on 28 metals, its plasma frequencies missed the measured ones by 13% in the median and were mostly too high, most of all in the magnets Fe and FeSn, at 1.7 and 2.6 times the measured."}, "notes": ["BoltzTraP2 interpolated the bands from 2290 irreducible k-points. The sums over the Fermi surface are at 300 K, without spin–orbit coupling. The plasma frequency is Drude's, unscreened. All electrons are taken to have one mean free path λ, which isn't calculated. Correlations that make electrons heavier are left out."], "structure": {"cell": {"a": 5.065, "b": 15.259, "c": 7.185}, "sites": [["Y", "4k", 0, 0, 0.2547], ["Y", "8n", 0, 0.3318, 0.2501], ["Ag", "2b", 0.5, 0, 0], ["Au", "2c", 0.5, 0, 0.5], ["Au", "4i", 0, 0.1586, 0], ["Au", "4j", 0, 0.1685, 0.5]], "relaxed_in": "r²SCAN", "starting_structure": "a calculated one from the Alexandria database"}, "values": {"plasma_frequency_eV": 4.69, "rms_fermi_velocity_1e5_m_per_s": 6.1, "resistivity_times_mean_free_path_1e-16_ohm_m2": 14.4, "lowest_plasma_frequency_eV": 4.62, "highest_plasma_frequency_eV": 4.74, "resistivity_times_mean_free_path_along_best_axis_1e-16_ohm_m2": 14.1, "resistivity_times_mean_free_path_along_worst_axis_1e-16_ohm_m2": 15.0}, "ground_state": {"method": "r²SCAN", "program": "dft", "energy_above_hull_meV_per_atom": 28, "magnetic_order": "none"}, "notes_on_the_results": {"notes": ["The plasma frequency is 4.74 eV along a, 4.71 along b and 4.62 along c, with a root mean square of 4.69. On their own k-mesh, these sums have 0.52 states per eV and atom at the Fermi level.", "The resistivity times λ is 14.1 × 10⁻¹⁶ Ω m² along a, 14.2 along b and 15.0 along c, with a harmonic mean of 14.4."]}, "run_times": {"this_property": ["r²SCAN single point with band energies, 11 runs (12 atoms, 160 k-points): from 13 s (bands at 60 k-points) to 41 s (bands at 847 k-points) on 16 vCPUs (AMD EPYC), summing to 5.3 min.", "BoltzTraP2, band interpolation and Boltzmann transport, 5 runs (12 atoms): from 5 s (10 bands, 60 irreducible k-points) to 41 s (11 bands, 2,290 irreducible k-points) on 4 vCPUs (AMD EPYC), summing to 70 s.", "Together these used 89 vCPU-minutes."]}}